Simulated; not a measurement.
{"fragment": "SiClN(CH3)2", "formula": "SiC2H6NCl", "face": "tetragonal MoSi₂(110)", "about": "Part of a network of reactions for the thermal atomic layer deposition of MoSi2 on itself. The slab was cut from the crystal at rev-vdW-DF2's lattice (a = 3.215, c = 7.867 Å), and is 6.8 Å thick, with its lowest 50% of atoms held and Mo and Si outermost. In rev-vdW-DF2 its surface energy is 8% above that of the lowest face that was tried, (112), at chemical potentials midway between those of the film's equilibria with its two neighbouring solids. In rev-vdW-DF2's tests of this slab with Cl, CO and an adatom, a finer k-mesh than the energies' moved an energy of adsorption by up to 0.005 eV (0.2%), a wider cell (where the site was the same) by 0.007 eV (0.3%), and more held layers by 0.04 eV (2.1%), where the percentages are of those energies' mean size. The film is taken to be this form of the crystal, though it may grow in another, or be amorphous.", "method": "Plane-wave PAW DFT. rev-vdW-DF2 made the structures and vibrations, from starts that learned potentials proposed, and r²SCAN+rVV10, optB88-vdW and RPBE are single points on those structures. optB88-vdW is close kin to rev-vdW-DF2, so their agreement shows little, and RPBE has no dispersion, so it binds large fragments too weakly. A star marks what is adsorbed. Each fragment is alone in its cell on a clean face, where a film that grows is crowded and rough. Energies are electronic, with no zero-point energy unless they say so. The slab is Mo28Si56, with its lowest 42 atoms held, in a cell of 1.25 nm² by 25 Å, with a dipole correction. Its k-mesh is 2×2 shifted for structures and 3×3 for energies, which are extrapolated from a Gaussian smearing of 0.2 eV. Each energy had a search for lower electronic states. rev-vdW-DF2's also tested for a magnet, and the other methods have spin only where it found one. Free molecules and solids were relaxed in rev-vdW-DF2 too, in cells and meshes of their own, and each method has one cutoff for them and the slab. Atoms count as bonded within 1.22 times the sum of their covalent radii plus 0.1 Å, and hollows of different stacking aren't told apart. Wavenumbers are with the slab held still, so by the reduced mass the stretch of a bond to one of its atoms is too low, by up to about half where that atom is much the lighter.", "search": "The learned potential PET-MAD relaxed 112 starts, which were made by docking it at random sites. It then tried 96 changes to the lowest. Another learned potential relaxed 144 more starts. DFT relaxed 5 of the proposed structures.", "known_errors": ["Against 9 binding energies of H, O and small molecules on Ru, Rh and Ir, derived from measurements, the mean absolute error was 0.33 eV (29% of the mean size) in rev-vdW-DF2, 0.49 (43%) in r²SCAN+rVV10, 0.33 (29%) in optB88-vdW and 0.29 (25%) in RPBE. In rev-vdW-DF2, all of them were too strong. RPBE's error is mostly that of NH₃ and two alkanes, which it binds too weakly or not at all. In rev-vdW-DF2, 7 differences between them of over 0.2 eV (0.61 on average) were 25% off, and 100% had the right sign. So rev-vdW-DF2 missed our pass mark (0.2 eV and 25%, with differences under 50% off and 85% right in sign). Trends between faces are barely tested. No measured case had a halogen, a precursor or a large ligand, or was on Mo or a compound.", "A random 75 early fragments were searched again, about three times as hard and from another seed. In rev-vdW-DF2 that found a state over 0.1 eV lower (3% of a mean formation energy) in 6 of them, by at most 0.8 eV. The larger ones among them had had about 50 to 65 starts on PET-MAD, where later ones have 112."], "first_starts_that_became_something_else_on_PET-MAD": {"SiN(CH3)2* + Cl*": 11}, "formation_energy_eV": {"reaction": "2 CH4(g) + NH3(g) + SiH4(g) + HCl(g) → SiClN(CH3)2* + 5 H2(g)", "rev-vdW-DF2": -0.88, "r²SCAN+rVV10": -0.74, "optB88-vdW": -0.89, "RPBE": 0.85, "range": "1.74 eV, 207% of their mean size (0.15 eV without RPBE)", "signs": "differ, but only by RPBE's"}, "in_rev-vdW-DF2": {"bonded": "N to 1 Mo; Si to 2 Mo and 2 Si", "bonds_to_the_slab_Å": {"N5–Mo(s)": [2.38], "Si10–Si(s)": [2.29, 2.29], "Si10–Mo(s)": [2.86, 3.11]}, "own_bonds_Å": {"C1–N5": 1.48, "N5–C6": 1.48, "N5–Si10": 1.82, "Si10–Cl11": 2.12}, "bader_charge_e": -0.32, "bader_charges_e": {"C1": 0.3, "N5": -1.36, "C6": 0.3, "Si10": 1.12, "Cl11": -0.75}, "work_function_eV": {"clean": 4.45, "with_it": 4.28}, "d_band_centre_of_the_bonded_atoms_when_clean_eV": -0.11, "largest_move_of_a_slab_atom_Å": 0.18, "wavenumbers_cm-1": "50 64 84 116 176 181 212 237 282 300 349 369 452 515 592 900 1010 1073 1104 1133 1208 1381 1406 1414 1433 1434 1448 2906 2907 2972 2974 2990 2992", "poses_and_their_eV_above_it_on_the_structures_mesh": [["N to 1 Mo; Si to 2 Mo and 2 Si", 0.0], ["N to 1 Si; Si to 1 Mo and 2 Si", 0.22], ["Si to 1 Mo and 1 Si", 0.33], ["Si to 1 Mo and 2 Si", 0.33], ["Si to 1 Mo and 1 Si; Cl to 1 Mo", 0.4]], "structure_Å": "C1 0.00 0.00 3.06; H2 0.04 0.37 4.10; H3 0.97 0.21 2.58; H4 -0.15 -1.09 3.07; N5 -1.10 0.65 2.32; C6 -2.36 0.45 3.07; H7 -3.18 1.01 2.59; H8 -2.63 -0.62 3.07; H9 -2.25 0.81 4.11; Si10 -0.77 2.37 1.81; Cl11 -0.56 3.46 3.61; Mo(s) -1.18 0.20 -0.01; Si(s) 0.68 2.27 0.05; Si(s) -2.15 2.81 0.04; Mo(s) -0.30 4.79 -0.08"}, "run_times": ["a search for a fragment's poses with the learned potential PET-MAD (95 atoms): 537 s on 16 vCPUs (AMD EPYC).", "relaxations with a learned potential, and not DFT (95 atoms): 23 s on one shared H100.", "rev-vdW-DF2 relaxation of a slab, 6 runs (84 to 95 atoms): 23 to 587 s each on 16 vCPUs (AMD EPYC, Intel Xeon).", "rev-vdW-DF2 single point on a slab, with a search for lower electronic states, 3 runs (84 to 95 atoms): 23 to 475 s each on 16 vCPUs (AMD EPYC, Intel Xeon).", "r²SCAN+rVV10 single point on a slab, with a search for lower electronic states, 2 runs (84 to 95 atoms): 89 to 190 s each on 16 vCPUs (AMD EPYC).", "optB88-vdW single point on a slab, with a search for lower electronic states, 2 runs (84 to 95 atoms): 34 to 68 s each on 16 vCPUs (AMD EPYC).", "RPBE single point on a slab, with a search for lower electronic states, 2 runs (84 to 95 atoms): 37 to 46 s each on 16 vCPUs (AMD EPYC, Intel Xeon).", "rev-vdW-DF2 force constants of an adsorbate by finite differences in the DFT code, 2 runs (95 atoms): 603 to 743 s each on 16 vCPUs (AMD EPYC, Intel Xeon)."]}